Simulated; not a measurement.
{"formula": "CsP7", "space_group": "Pbcm", "property": "spin–orbit splittings at the band edges", "method": {"name": "r²SCAN with spin–orbit coupling", "program": "dft", "known_error": "In our tests on 11 semiconductors with no atom heavier than tellurium, r²SCAN's split-off energies were typically 5% under the measured ones (in Carrier and Wei, arXiv:cond-mat/0403409), while its gaps are usually too narrow, and its spin splittings have had only one test against measurement (Sakano et al., arXiv:1205.3005)."}, "notes": ["The bands, and so the gap, were made self-consistent with spin–orbit coupling, with no atom moved.", "The crystal has an inversion, which with time reversal keeps every level twofold, so no band's spins are split.", "Coordinates of k are in the reciprocal axes of the conventional cell.", "The remaining notes are on the crystal's structure and ground state.", "The gap in r²SCAN+rVV10 is typically 20 to 30% too narrow, by our tests."], "values": {"r²SCAN_gap_without_the_coupling_eV": 1.42, "r²SCAN_gap_with_the_coupling_eV": 1.42, "valence_top_at": "Γ", "conduction_bottom_at": "near k = (0, 0, 0.25)", "valence_spin_splitting_meV": 0, "valence_spin_splitting_coefficient_α_eV_Å": 0, "conduction_spin_splitting_meV": 0, "conduction_spin_splitting_coefficient_α_eV_Å": 0}, "structure": {"cell": {"a": 9.086, "b": 9.469, "c": 9.708}, "sites": [["Cs", "4c", 0.2132, 0.25, 0], ["P", "4d", 0.0836, 0.686, 0.25], ["P", "4d", 0.2516, 0.5283, 0.25], ["P", "4d", 0.4419, 0.6624, 0.25], ["P", "8e", 0.1646, 0.6242, 0.6348], ["P", "8e", 0.3964, 0.6772, 0.5898]], "relaxed_in": "r²SCAN+rVV10", "starting_structure": "a calculated one from the Materials Project"}, "ground_state": {"method": "r²SCAN+rVV10", "program": "dft", "energy_above_hull_meV_per_atom": 0, "magnetic_order": "none"}, "notes_on_the_results": {"notes": ["Without the coupling, neither edge is a threefold level that lies clear of the other bands, so no split-off energy is given."]}, "run_times": {"this_property": ["r²SCAN single point (32 atoms, 3×3×3 k-mesh): 20 s on 4 vCPUs (AMD EPYC).", "r²SCAN single point (32 atoms, 54 k-points): 11 s on 16 vCPUs (AMD EPYC).", "r²SCAN single point with band energies, 2 runs (32 atoms, 3×3×3 k-mesh): 8 s (bands at 4 k-points) and 19 s (bands at 47 k-points) on 16 vCPUs (AMD EPYC).", "r²SCAN+SOC single point with band energies (32 atoms, 3×3×3 k-mesh, with a search for the band edges over many further k-points): 35 s on 16 vCPUs (AMD EPYC).", "Together these used 21 vCPU-minutes."]}}